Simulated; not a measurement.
{"formula": "Sr2Au2Sb", "space_group": "C2/m", "property": "orbital make-up of the electronic states", "method": {"name": "r²SCAN+rVV10, with Löwdin's projections of the states", "program": "our DFT code", "known_error": "In our tests on 61 crystals, our DFT code and VASP agreed within 0.05 eV on a centre and 1 point on a share nine times in ten, but another choice of orbitals often changes a share by 10 to 60% of itself, and typically moves a centre by 0.1 eV, or by 0.3 for an early metal's d and 0.7 for a metal's p."}, "notes": ["Our DFT code projects the states on free atoms' orbitals, made orthogonal by Löwdin's method, and our own script averages over energy, so counts and shares are approximate.", "A shell's centre is the mean energy of the middle 80% of its filled states, over all its element's atoms, and its marks are the means around their 10% and 90% points. Its count includes its share of the bonds, so a formally empty shell has one too.", "Energies are from the Fermi level, and states are counted down to −12 eV, or −17 for Sb 5s and Sb 5p. A shell may have gaps between its marks, so its centre is a mean and needn't be a level. Weight in a distant band can pull a mark far out, and the centre too.", "Densities of states are of both spins, and are converged to about 5%, except beside narrow peaks and in dips. Those at the Fermi level are averaged over about 0.1 eV, so beside a steep edge they take in its tail.", "The rest of the states lies in shells that aren't named, such as most elements' outer s, or in no orbital, as between the atoms. Most metals' empty p shells aren't projected on, so their neighbours' counts and shares take in part of that weight.", "The empty d shell of Sr is projected on for the shares, and not for the counts.", "The d shell of Sr is wide enough to take in part of the neighbours' states, so its weight at the Fermi level can be too high.", "These states are calculated without spin–orbit coupling, which would split Au 5d and Sb 5p."], "structure": {"cell": {"a": 11.661, "b": 4.574, "c": 12.141, "beta": 117.43}, "sites": [["Sr", "4i", 0.0482, 0, 0.3622], ["Sr", "4i", 0.1941, 0, 0.1005], ["Au", "4i", 0.3726, 0, 0.4153], ["Au", "4i", 0.4738, 0, 0.1062], ["Sb", "4i", 0.2645, 0, 0.6833]], "relaxed_in": "r²SCAN+rVV10", "starting_structure": "a calculated one from the Alexandria database"}, "values": {"filled_shells": {"Au 5d": {"electrons_per_atom": 9.8, "centre_eV": -4.39, "lower_mark_eV": -5.3, "upper_mark_eV": -3.4}, "Sb 5s": {"electrons_per_atom": 1.8, "centre_eV": -9.26, "lower_mark_eV": -10.0, "upper_mark_eV": -3.7}, "Sb 5p": {"electrons_per_atom": 4.5, "centre_eV": -2.37, "lower_mark_eV": -5.3, "upper_mark_eV": -0.6}}, "states_at_the_fermi_level_per_eV_per_atom": 0.35, "mean_states_per_eV_per_atom_in_ranges_from_the_fermi_level": {"−1.5 to 0 eV": 0.5, "−0.3 to 0 eV": 0.35, "0 to 0.3 eV": 0.27, "0 to 1.5 eV": 0.38}, "shares_at_the_fermi_level_percent": {"Sr 4d": 36, "Sb 5p": 29, "Au 5d": 7, "Sb 5s": 1, "the rest": 28}, "states_at_the_fermi_level_per_eV_per_atom_of_its_element": {"Sr 4d": 0.31, "Au 5d": 0.057, "Sb 5s": 0.017, "Sb 5p": 0.5}}, "ground_state": {"method": "r²SCAN+rVV10", "program": "our DFT code", "energy_above_hull_meV_per_atom": 96, "magnetic_order": "none"}, "notes_on_the_results": {"notes": ["Within 1.5 eV of the Fermi level the density of states, per eV and atom and averaged over about 0.1 eV, is highest (0.95) at −1.15 eV. It stays above half of that from −1.78 to −0.83 eV, which reaches beyond those 1.5 eV. Within 1.5 eV of the Fermi level it is lowest (0.25) at +0.60 eV."]}, "run_times": {"this_property": ["Our DFT code, r²SCAN+rVV10 single point with density of states, 2 runs (10 atoms, 9×9×9 k-mesh, 16×16×16 k-mesh for the density of states): 4.2 to 4.5 min each on 16 vCPUs (Intel Xeon).", "Of these, the runs added for the analysis of the shells (methods run: r²SCAN+rVV10) used 67 vCPU-minutes.", "Of these, the runs added for the analysis of the Fermi level (methods run: r²SCAN+rVV10) used 73 vCPU-minutes.", "A calculation may also rest on runs that weren't added for it."]}}